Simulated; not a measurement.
{"reaction": "Zn(nPr)Cl → ZnHCl + propene", "what": "β-Hydride elimination from nPr in chloro(propyl)zinc, in the gas", "ligands": {"nPr": "propyl"}, "about": "Each species is calculated as one uncharged molecule in vacuum, in its lowest form found, whatever its form in a real solid, liquid or vapour. Molecules are chosen to fill series, and some have never been made.", "series": ["β-Hydride elimination from X in ZnClX, in the gas", "β-Hydride elimination from nPr in Zn(nPr)Z, in the gas"], "method": {"program": "The DFT code, in Gaussian basis sets, with all electrons and scalar relativity (X2C).", "structures": "Shapes, conformers and spins were searched with the learned potential OrbMol-v2. The lowest few of each spin were then relaxed in PBE0-D3(BJ), which also gave the harmonic vibrations. That used x2c-TZVPPall on C and H, and the energies' basis on other atoms.", "energies": "Single points on those structures, each with a search for lower electronic states, in x2c-TZVPPall (quadruple zeta from K on) with added diffuse functions, and with no counterpoise correction. Open shells are unrestricted, and so is a singlet where that lowers it. Each species has the spin that is lowest in ωB97M-V, which is the main method. ωB97M(2) is a double hybrid.", "CCSD(T)": "On restricted Hartree–Fock orbitals, in x2c-TZVPPall, plus MP2's change on going to x2c-QZVPPall with added diffuse functions. Hf to Hg instead have cc-pwCVTZ-PP and cc-pwCVQZ-PP, with core potentials. The valence is correlated, with any shells just under it, and the rest is frozen. It isn't extrapolated to a complete basis.", "thermal_terms": "An ideal gas at 1 bar, of rigid rotors with PBE0-D3(BJ)'s unscaled harmonic vibrations. The entropy of modes under about 100 cm⁻¹ is damped by Grimme's formula. Only one conformer counts, so entropies and free energies of floppy molecules are rough. All the methods share these terms, and the spin–orbit shift.", "charges_and_bond_orders": "Intrinsic charges and spin populations come from the DFT code's own form of intrinsic atomic orbitals, and bond orders are Wiberg–Mayer indices in similar orbitals.", "spin_orbit_coupling": "Only degenerate radicals' first-order lowering is counted, from their PBE0 orbitals, or for a free atom from the DFT code's built-in PBE atom."}, "check_against_measurements": "This kind of step is unchecked, as the check had no such case. On 16 measured enthalpies of reductive elimination (of H2, CH4, SiH4 or a halogen, mostly from groups 13 and 14), ωB97M-V is off by a mean of 11 kJ/mol (3.7%), and passes the marks that were set beforehand.", "check_of_the_search": "Of 139 random reactions that were searched again, with 2.5 times the effort and other random starts, 0 of 263 species and 2 of 32 saddles came out over 4 kJ/mol lower. The largest fall in a barrier was 41 kJ/mol (13%). The reaction enthalpies moved by a mean of 0.1 kJ/mol (0.04%). That leaves out 1 whose repeat hadn't ended.", "products_less_reactants": {"enthalpy_at_298_K_kJ_per_mol": {"ωB97M-V": 95.4, "PBE0-D3(BJ)": 109.5, "r²SCAN-D4": 101.5, "ωB97M(2)": 101.7, "CCSD(T)": 107.8}, "agreement": "The 5 values agree on its sign. They span 14 kJ/mol, or 15% of ωB97M-V's.", "its_parts_kJ_per_mol": {"ωB97M-V electronic energy": 111.8, "spin–orbit shift": 0.0, "PBE0-D3(BJ) zero-point energy": -18.6, "heating to 298 K": 2.2}, "PBE0-D3(BJ)_entropy_at_298_K_J_per_mol_K": 145, "ωB97M-V_Gibbs_energy_at_1_bar_kJ_per_mol": {"298 K": 52, "500 K": 21, "700 K": -10}, "D3(BJ)_dispersion's_part_of_PBE0's_value_kJ_per_mol": 8.2}, "barrier": {"path": "One step, in the reactant's spin, in which a hydrogen moves from the ligand's β carbon to the centre, through a four-membered ring. No other mechanism was searched, and one may be faster.", "search": "It's the lowest found in 16 tries with the learned potential OrbMol-v2, refined in PBE0-D3(BJ). It was followed downhill to both sides in PBE0-D3(BJ) too.", "check_against_measurements": "This reaction counts as unchecked, as the check had too few cases like it. A check on 9 measured activation energies (of β-hydride elimination from alkyls of B, Al and Ga, and of the decay of SiH4, Si2H6 and GeH4) missed its marks, as only 5 gave a saddle in PBE0. With ωB97M-V added for such saddles, 9 of the same cases give one, and ωB97M-V is off by a mean of 10 kJ/mol (6.3%), and most on Si2H6, whose saddle lies under its products. Its changes between like molecules are 83% off, and too few are clear for a verdict.", "from_the_separate_reactants_to_the_saddle_without_tunnelling": {"enthalpy_at_298_K_kJ_per_mol": {"ωB97M-V": 204.7, "PBE0-D3(BJ)": 202.2, "r²SCAN-D4": 191.3, "ωB97M(2)": 207.0, "CCSD(T)": 204.0}, "agreement": "The 5 values agree on its sign. They span 16 kJ/mol, or 8% of ωB97M-V's.", "its_parts_kJ_per_mol": {"ωB97M-V electronic energy": 221.7, "spin–orbit shift": 0.0, "PBE0-D3(BJ) zero-point energy": -16.1, "heating to 298 K": -0.8}, "PBE0-D3(BJ)_entropy_at_298_K_J_per_mol_K": -10, "ωB97M-V_Gibbs_energy_at_1_bar_kJ_per_mol": {"298 K": 208, "500 K": 209, "700 K": 209}, "D3(BJ)_dispersion's_part_of_PBE0's_value_kJ_per_mol": -0.9}, "saddle_in_PBE0-D3(BJ)": {"imaginary_wavenumber_cm⁻¹": 817, "breaking": [{"bond": "C–H", "length_Å": 1.682, "order": 0.42}, {"bond": "Zn–C", "length_Å": 2.053, "order": 0.22}], "forming": [{"bond": "Zn–H", "length_Å": 1.665, "order": 0.15}], "moving_hydrogen's_intrinsic_charge_e": -0.4, "centre's_intrinsic_charge_e": 1.44, "atoms_Å": "Zn 0.000 0.000 0.000; C 1.098 2.019 -2.203; C -0.145 1.538 -1.521; C -0.744 0.297 -1.890; H 1.590 2.820 -1.653; H 1.809 1.208 -2.359; H 0.803 2.393 -3.189; H 0.536 1.576 0.017; H -0.815 2.326 -1.191; H -1.825 0.222 -1.886; H -0.219 -0.326 -2.604; Cl 0.177 -1.493 1.469"}}, "rates": {"method": "Transition-state theory for this one path, with no tunnelling or recrossing. It's capped where the step or its reverse would outrun the collisions of hard spheres 5 Å across. It's the forward rate alone, in the high-pressure limit, so a small molecule at a reactor's pressure can be far slower, and a surface far faster. The rates aren't checked against measurements, and an error of 10 kJ/mol changes one 8-fold at 300 °C. The methods share their entropies, whose error can be tenfold too, and isn't in the spread.", "200 °C": {"log10_of_the_rate_per_s": {"ωB97M-V": -10.0, "PBE0-D3(BJ)": -9.8, "r²SCAN-D4": -8.5, "ωB97M(2)": -10.3, "CCSD(T)": -10.0}, "spread_across_methods_in_powers_of_ten": 1.7, "in_ωB97M-V": {"set_by": "the saddle", "ΔH_kJ_per_mol": 205, "log10_of_the_prefactor_of_exp(−ΔH/RT)_per_s": 12.6}}, "300 °C": {"log10_of_the_rate_per_s": {"ωB97M-V": -6.0, "PBE0-D3(BJ)": -5.7, "r²SCAN-D4": -4.7, "ωB97M(2)": -6.2, "CCSD(T)": -5.9}, "spread_across_methods_in_powers_of_ten": 1.4, "in_ωB97M-V": {"set_by": "the saddle", "ΔH_kJ_per_mol": 205, "log10_of_the_prefactor_of_exp(−ΔH/RT)_per_s": 12.7}}, "400 °C": {"log10_of_the_rate_per_s": {"ωB97M-V": -3.1, "PBE0-D3(BJ)": -2.9, "r²SCAN-D4": -2.1, "ωB97M(2)": -3.3, "CCSD(T)": -3.0}, "spread_across_methods_in_powers_of_ten": 1.2, "in_ωB97M-V": {"set_by": "the saddle", "ΔH_kJ_per_mol": 205, "log10_of_the_prefactor_of_exp(−ΔH/RT)_per_s": 12.8}}}, "species": [{"species": "Zn(nPr)Cl", "name": "chloro(propyl)zinc", "formula": "C3H7ClZn", "spin": "singlet", "starts_relaxed": {"by the learned potential": 32, "by DFT, until clearly higher": 2}, "in_PBE0-D3(BJ)": {"bonds_to_the_centre": [{"ligand": "nPr", "count": 1, "distances_Å": {"Zn–C": 1.927}, "bond_order": 0.65, "relaxed_force_constant_N_per_m": 225, "ligand's_intrinsic_charge_e": -0.48}, {"ligand": "Cl", "count": 1, "distances_Å": {"Zn–Cl": 2.095}, "bond_order": 0.41, "relaxed_force_constant_N_per_m": 239, "ligand's_intrinsic_charge_e": -0.73}], "angles_degrees": {"C–Zn–Cl": [180]}, "centre's_charge_e": {"intrinsic": 1.2, "Bader": 0.91}, "dipole_moment_D": 2.92, "highest_filled_level_eV": -7.96, "orbital_gap_eV": 7.33, "zero_point_energy_kJ_per_mol": 248.1, "entropy_at_298_K_J_per_mol_K": 364, "strongest_harmonic_infrared_bands_[cm⁻¹,km/mol]": [[419, 32], [574, 27], [3027, 53], [3098, 66], [3121, 31]], "atoms_Å": "Zn 0.000 0.000 0.000; C 2.780 1.724 -0.311; C 2.590 0.907 0.955; C 1.744 -0.345 0.744; H 3.433 2.583 -0.145; H 3.222 1.118 -1.107; H 1.824 2.107 -0.685; H 3.573 0.616 1.342; H 2.140 1.536 1.728; H 2.252 -1.033 0.060; H 1.606 -0.890 1.682; Cl -1.901 0.377 -0.796"}}, {"species": "ZnHCl", "name": "chlorohydridozinc", "formula": "HClZn", "spin": "singlet", "starts_relaxed": {"by the learned potential": 8, "by DFT, until clearly higher": 3}, "in_PBE0-D3(BJ)": {"bonds_to_the_centre": [{"ligand": "H", "count": 1, "distances_Å": {"Zn–H": 1.502}, "bond_order": 0.66, "relaxed_force_constant_N_per_m": 242, "ligand's_intrinsic_charge_e": -0.43}, {"ligand": "Cl", "count": 1, "distances_Å": {"Zn–Cl": 2.084}, "bond_order": 0.4, "relaxed_force_constant_N_per_m": 253, "ligand's_intrinsic_charge_e": -0.72}], "angles_degrees": {"Cl–Zn–H": [180]}, "centre's_charge_e": {"intrinsic": 1.16, "Bader": 0.89}, "dipole_moment_D": 1.76, "highest_filled_level_eV": -8.93, "orbital_gap_eV": 8.27, "zero_point_energy_kJ_per_mol": 20.2, "entropy_at_298_K_J_per_mol_K": 244, "strongest_harmonic_infrared_bands_[cm⁻¹,km/mol]": [[431, 35], [457, 128], [2034, 70]], "atoms_Å": "Zn 0.000 0.000 0.000; H 1.409 -0.118 0.508; Cl -1.954 0.163 -0.706"}}, {"species": "propene", "name": "propene", "formula": "C3H6", "smiles": "C=CC", "spin": "singlet"}], "run_times": ["search over shapes, conformers and spins, with the learned potential OrbMol-v2, 3 runs (3 to 12 atoms): 12 to 45 s each on 4 vCPUs (AMD EPYC).", "PBE0-D3(BJ) relaxations and vibrations, in the DFT code, 3 runs (3 to 12 atoms): 12 to 230 s each on 4 vCPUs (AMD EPYC).", "single points in four functionals, with PBE0's charges and bond orders, in the DFT code, 4 runs (3 to 12 atoms): 26 to 134 s each on 4 vCPUs (AMD EPYC).", "CCSD(T) in a triple-zeta basis, and MP2 in a quadruple-zeta one, in the DFT code, 2 runs (12 atoms): 59 to 92 s each on 16 vCPUs (AMD EPYC, Intel Xeon).", "CCSD(T) in a triple-zeta basis, and MP2 in a quadruple-zeta one, in the DFT code (3 atoms): 8 s on 4 vCPUs (AMD EPYC).", "CCSD(T) in a triple-zeta basis, and MP2 in a quadruple-zeta one, in the DFT code (9 atoms): 7 s on 8 vCPUs (AMD EPYC).", "search for the saddle point, with the learned potential OrbMol-v2 (12 atoms): 104 s on 4 vCPUs (AMD EPYC).", "PBE0-D3(BJ) saddle search and vibrations, in the DFT code (12 atoms): 295 s on 4 vCPUs (AMD EPYC)."]}